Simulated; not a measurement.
{"series": "Cu adatoms on Pt(111), with a pseudomorphic cap beneath them", "what_changes": "the cap", "about": "These values are gathered from the members' own records, and the series may have further members that aren't given here. A pair of members is compared in the methods that have both. The methods disagree on it if two put it in opposite orders, each by more than any stated margin, and it's otherwise too close to tell if one is within that margin. Signs are counted likewise. A percentage is null where the mean size is within the margin. Agreement between methods doesn't show that they're right.", "quantities": [{"quantity": "barrier for hopping, in the easiest direction, in eV", "methods_and_checks": [{"for": ["none"], "about": "Plane-wave PAW in the DFT code. Sites and paths were searched on a learned potential that was corrected to each member's first method, and were converged in every semilocal one, while any hybrid's values are single points. A barrier for hopping is the highest saddle on the lowest route that was found from the adatom's lowest site to a copy of it, less that site's energy. On flat faces, mostly of metals, r²SCAN+rVV10's barriers have a median error of 26% against 87 measurements, which misses our mark of 20%."}, {"for": ["1 Cu layer", "2 Cu layers", "1 Ru layer", "2 Ru layers", "1 Ag layer", "2 Ag layers"], "about": "Plane-wave PAW in the DFT code. Sites and paths were searched on a learned potential that was corrected to each member's first method, and were converged in every semilocal one, while any hybrid's values are single points. A barrier for hopping is the highest saddle on the lowest route that was found from the adatom's lowest site to a copy of it, less that site's energy. On flat faces, mostly of metals, r²SCAN+rVV10's barriers have a median error of 26% against 87 measurements, which misses our mark of 20%. No strained, capped, alloyed or partly covered metal was among them."}], "members": [{"member": "none", "note": "Its own record lists a doubt.", "r²SCAN+rVV10": 0.197, "PBEsol": 0.194, "RPBE": 0.165}, {"member": "1 Cu layer", "note": "Its own record lists a doubt.", "r²SCAN+rVV10": 0.053, "PBEsol": 0.061, "RPBE": 0.066}, {"member": "2 Cu layers", "note": "Its own record lists a doubt.", "PBEsol": 0.18, "r²SCAN+rVV10": 0.199, "RPBE": 0.055}, {"member": "1 Ru layer", "note": "Its own record lists a doubt.", "PBEsol": 0.195, "r²SCAN+rVV10": 0.18, "RPBE": 0.156}, {"member": "2 Ru layers", "r²SCAN+rVV10": 0.13, "PBEsol": 0.136, "RPBE": 0.097}, {"member": "1 Ag layer", "note": "Its own record lists a doubt.", "PBEsol": 0.087, "r²SCAN+rVV10": 0.08, "RPBE": 0.059}, {"member": "2 Ag layers", "note": "Its own record lists a doubt.", "PBEsol": 0.064, "r²SCAN+rVV10": 0.056, "RPBE": 0.026}], "agreement": {"margin": 0.02, "all methods": {"on_each_member's_sign": {"agree": 7, "disagree": 0}, "on_each_pair's_order": {"agree": 13, "disagree": 1, "too_close_to_tell": 7}}, "PBEsol against r²SCAN+rVV10": {"on_each_member's_sign": {"agree": 7, "disagree": 0}, "on_each_pair's_order": {"agree": 17, "disagree": 0, "too_close_to_tell": 4}, "mean_difference": 0.00314, "mean_absolute_difference_as_percent_of_the_mean_size": 7.4, "mean_absolute_difference_in_changes_between_members_as_percent_of_their_mean_size": 15.4}, "RPBE against r²SCAN+rVV10": {"on_each_member's_sign": {"agree": 7, "disagree": 0}, "on_each_pair's_order": {"agree": 13, "disagree": 1, "too_close_to_tell": 7}, "mean_difference": -0.0387, "mean_absolute_difference_as_percent_of_the_mean_size": 33.2, "mean_absolute_difference_in_changes_between_members_as_percent_of_their_mean_size": 61.3}}}, {"quantity": "adsorption energy, in eV", "methods_and_checks": ["Plane-wave PAW in the DFT code. Sites and paths were searched on a learned potential that was corrected to each member's first method, and were converged in every semilocal one, while any hybrid's values are single points. An adsorption energy is from the clean slab and the free atom, and is negative where the atom binds. Against 26 measured adsorption energies of metal atoms, nearly all on metals, r²SCAN+rVV10's median error is 26% (0.53 eV; always guessing the measured median gives 15%), and it binds too strongly in 21. That misses our mark of 10%."], "members": [{"member": "none", "note": "Its own record lists a doubt.", "r²SCAN+rVV10": -3.73, "PBEsol": -3.6, "RPBE": -2.788}, {"member": "1 Cu layer", "note": "Its own record lists a doubt.", "r²SCAN+rVV10": -3.329, "PBEsol": -3.264, "RPBE": -2.428}, {"member": "2 Cu layers", "note": "Its own record lists a doubt.", "PBEsol": -3.301, "r²SCAN+rVV10": -3.366, "RPBE": -2.325}, {"member": "1 Ru layer", "note": "Its own record lists a doubt.", "PBEsol": -3.96, "r²SCAN+rVV10": -3.956, "RPBE": -3.11}, {"member": "2 Ru layers", "r²SCAN+rVV10": -3.532, "PBEsol": -3.54, "RPBE": -2.68}, {"member": "1 Ag layer", "note": "Its own record lists a doubt.", "PBEsol": -2.901, "r²SCAN+rVV10": -2.92, "RPBE": -2.072}, {"member": "2 Ag layers", "note": "Its own record lists a doubt.", "PBEsol": -2.804, "r²SCAN+rVV10": -2.81, "RPBE": -1.98}], "agreement": {"margin": 0.02, "all methods": {"on_each_member's_sign": {"agree": 7, "disagree": 0}, "on_each_pair's_order": {"agree": 20, "disagree": 1}}, "PBEsol against r²SCAN+rVV10": {"on_each_member's_sign": {"agree": 7, "disagree": 0}, "on_each_pair's_order": {"agree": 21, "disagree": 0}, "mean_difference": 0.039, "mean_absolute_difference_as_percent_of_the_mean_size": 1.3, "mean_absolute_difference_in_changes_between_members_as_percent_of_their_mean_size": 11.6}, "RPBE against r²SCAN+rVV10": {"on_each_member's_sign": {"agree": 7, "disagree": 0}, "on_each_pair's_order": {"agree": 20, "disagree": 1}, "mean_difference": 0.894, "mean_absolute_difference_as_percent_of_the_mean_size": 26.5, "mean_absolute_difference_in_changes_between_members_as_percent_of_their_mean_size": 16.7}}}, {"quantity": "barrier for exchange with a surface atom, in eV", "methods_and_checks": ["Plane-wave PAW in the DFT code. Sites and paths were searched on a learned potential that was corrected to each member's first method, and were converged in every semilocal one, while any hybrid's values are single points. In an exchange the adatom takes a surface atom's place, and that atom becomes the adatom. On flat faces, mostly of metals, r²SCAN+rVV10's barriers have a median error of 26% against 87 measurements, which misses our mark of 20%. No strained, capped, alloyed or partly covered metal was among them."], "members": [{"member": "1 Cu layer", "note": "Its own record lists a doubt.", "r²SCAN+rVV10": 0.232, "PBEsol": 0.298, "RPBE": 0.567}, {"member": "2 Cu layers", "note": "Its own record lists a doubt.", "PBEsol": 0.114, "r²SCAN+rVV10": 0.093, "RPBE": 0.283}], "agreement": {"margin": 0.02, "all methods": {"on_each_member's_sign": {"agree": 2, "disagree": 0}, "on_each_pair's_order": {"agree": 1, "disagree": 0}}, "PBEsol against r²SCAN+rVV10": {"on_each_member's_sign": {"agree": 2, "disagree": 0}, "on_each_pair's_order": {"agree": 1, "disagree": 0}, "mean_difference": 0.0435, "mean_absolute_difference_as_percent_of_the_mean_size": 26.8, "mean_absolute_difference_in_changes_between_members_as_percent_of_their_mean_size": 32.4}, "RPBE against r²SCAN+rVV10": {"on_each_member's_sign": {"agree": 2, "disagree": 0}, "on_each_pair's_order": {"agree": 1, "disagree": 0}, "mean_difference": 0.262, "mean_absolute_difference_as_percent_of_the_mean_size": 161.5, "mean_absolute_difference_in_changes_between_members_as_percent_of_their_mean_size": 104.3}}}]}